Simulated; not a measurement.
{"material": "amorphous Al₅₇Si₃₆Mg₇ oxide", "nominal_atomic_percent": {"Al": 21.55, "Mg": 2.65, "O": 62.19, "Si": 13.61}, "how_its_cells_were_made": "The learned potential PET-MAD-S 1.6 cooled 6 melts of about 102 atoms (starting temperature 3700 to 4300 K) at 81 to 94 K/ps, with its pressure corrected to DFT's, to 45% of their starting temperature, and then to 300 K in a few ps. VASP, in r²SCAN+rVV10 without spin, then relaxed each glass's atoms and volume at 0 K. Springs kept the hot anions from pairing. So fast a quench leaves more disorder than a real glass has, and the composition may really crystallise or unmix.", "cell": "Number 1 of 6. One cell's values scatter about the glass's.", "atoms_in_the_cell": {"Al": 22, "Mg": 3, "O": 64, "Si": 14}, "structure": {"method": "A learned potential's quench, last relaxed in r²SCAN+rVV10 by our DFT code.", "cubic_cell_side_angstrom": 10.542, "positions_angstrom": {"Al": [[7.59, 5.68, 5.66], [1.88, 4.86, 7.62], [8.63, 5.21, 8.68], [1.64, 8.99, 4.83], [8.27, 8.3, 9.19], [2.16, 10.37, 9.25], [9.85, 8.97, 6.05], [4.1, 5.76, 10.24], [2.96, 7.9, 8.66], [8.76, 10.19, 1.59], [4.42, 9.19, 3.65], [1.73, 5.2, 0.61], [4.95, 3.91, 1.45], [4.75, 4.03, 8.27], [3.13, 1.74, 3.08], [7.87, 2.28, 2.2], [0.83, 2.57, 9.63], [4.16, 4.24, 5.32], [2.79, 8.0, 1.09], [0.05, 2.63, 2.11], [7.32, 10.04, 6.93], [6.2, 7.02, 8.04]], "Mg": [[10.42, 7.71, 2.4], [0.01, 5.85, 5.26], [4.25, 6.09, 2.9]], "O": [[3.8, 2.45, 1.59], [6.08, 8.82, 4.0], [6.04, 4.8, 5.52], [3.93, 7.97, 2.44], [1.39, 4.55, 5.75], [7.68, 4.77, 10.04], [10.05, 5.94, 3.27], [5.2, 2.68, 5.2], [3.4, 9.54, 8.46], [1.3, 3.35, 8.23], [9.07, 4.61, 5.8], [7.57, 4.93, 3.78], [0.6, 10.2, 5.72], [7.59, 6.02, 7.47], [7.13, 0.48, 1.49], [0.4, 6.0, 7.56], [8.05, 7.2, 4.92], [9.66, 8.37, 7.68], [5.61, 5.57, 0.88], [9.43, 6.79, 9.46], [3.38, 5.1, 1.34], [8.55, 8.9, 2.89], [9.15, 3.65, 8.19], [0.37, 7.82, 5.19], [7.57, 2.57, 6.31], [7.43, 1.46, 9.61], [6.41, 2.8, 1.1], [7.03, 8.67, 7.98], [3.82, 0.24, 3.46], [9.36, 1.31, 2.09], [7.15, 2.43, 3.71], [3.75, 5.98, 4.82], [1.5, 1.22, 2.26], [5.14, 5.69, 8.77], [9.02, 3.73, 2.0], [6.0, 0.43, 6.41], [2.41, 5.41, 9.48], [1.51, 9.16, 3.11], [5.52, 2.59, 7.85], [1.93, 1.84, 5.71], [2.38, 1.51, 9.99], [1.4, 6.85, 1.26], [1.08, 0.53, 8.05], [10.06, 1.44, 9.92], [8.28, 9.58, 5.45], [4.3, 3.51, 10.0], [8.62, 9.76, 10.18], [0.43, 3.13, 3.73], [10.08, 2.06, 6.28], [1.25, 8.16, 9.11], [4.93, 0.93, 10.38], [6.94, 7.3, 9.95], [2.99, 3.28, 4.08], [2.82, 6.94, 7.18], [8.7, 0.26, 7.76], [3.35, 8.54, 5.1], [5.19, 4.28, 3.17], [8.1, 6.27, 1.61], [2.29, 9.71, 0.63], [5.3, 7.36, 6.56], [3.75, 7.5, 10.23], [0.86, 3.58, 0.68], [10.42, 9.58, 1.36], [3.58, 4.32, 7.01]], "Si": [[0.09, 7.29, 8.44], [9.0, 3.21, 6.66], [1.27, 10.19, 1.86], [8.81, 0.66, 9.3], [7.64, 8.59, 4.22], [1.53, 3.21, 4.87], [6.42, 1.34, 0.3], [6.04, 2.02, 6.46], [0.79, 1.1, 6.59], [3.78, 2.05, 10.54], [8.75, 5.2, 2.69], [3.85, 7.17, 5.95], [6.38, 3.74, 4.21], [7.11, 5.97, 0.35]]}}, "density": {"method": "The volume that VASP's r²SCAN+rVV10 gave after the learned potential's quench.", "known_error": "It was 4% from the measured density (root mean square) in 45 oxide glasses and dense films.", "g_per_cm3": 2.95}, "thermal_conductivity": {"method": "Calculated by the harmonic theory of Allen and Feldman, in r²SCAN+rVV10 without spin, by our plane-wave PAW DFT code. That relaxed the cell's atoms again at its volume, to 0.003 eV/Å, and found its force constants by perturbation theory, at 500 eV and Γ. They were interpolated to 4×4×4 wavevectors, with the long-ranged forces of the Born charges. A mode's diffusivity sums its couplings to the others by the heat flux, and we gave that sum's delta function a Gaussian's standard deviation of 1.5 meV, which is four spacings of the lower half of the modes. The modes have Bose–Einstein statistics, and the structure is frozen at every temperature. Anharmonicity, the long free paths of sound waves, any electrons' heat and a film's interfaces are left out.", "known_error": "It usually reads low, and it failed its check on films. For about 55 bulk oxide glasses at room temperature, it gave a median 0.8 of the measured value, and 0.65 to 1.1 for eight in ten. About a quarter of those were measured as diffusivities, which we multiplied by our own heat capacities. For 19 oxide and nitride films the median was 0.8 too, but that range was 0.5 to 1.6, and it predicted the changes between one laboratory's films no better than assuming none. In–Zn and In–Ga–Zn oxides read 0.45 to 0.75, and no oxide of Hf or Zr could be checked. Other temperatures are nearly unchecked, and the cold values can be much lower still, as Si₃N₄'s was at 100 K.", "at_300_k_w_per_m_k": 1.22, "along_x_y_and_z_at_300_k_w_per_m_k": [1.2, 1.24, 1.23], "by_temperature_w_per_m_k": {"100 K": 0.514, "150 K": 0.779, "200 K": 0.975, "250 K": 1.12, "300 K": 1.22, "400 K": 1.36, "500 K": 1.44, "600 K": 1.49}}, "dielectric_response": {"method": "Perturbation theory in r²SCAN+rVV10 by our DFT code, on a shifted 2×2×2 mesh, with the ions' part from the harmonic modes at Γ. One soft mode can dominate that part in a cell.", "known_error": "These weren't themselves checked against measurements. In 356 oxide cells both constants were a median 2% above those of a method in VASP, whose static constant erred by about 25% against measured oxides. That one was 1.6 to 1.8 times too high for five of nine films with much La or Zr, and only 0.4 to 0.6 of the four highest measured constants, those of Nb₂O₅, SrTa₂O₆, LaLuO₃ and a bismuth borate.", "electronic_dielectric_constant": 2.65, "static_dielectric_constant": 7.66, "mean_born_charges_e": {"Al": 2.8, "Mg": 2.11, "O": -1.75, "Si": 3.18}}, "run_times": ["r²SCAN+rVV10 relaxation, perturbation theory with a field and Allen–Feldman sums in our DFT code (103 atoms): 384 s on 16 vCPUs (AMD EPYC)."]}